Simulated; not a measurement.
{"formula": "AgCd2AlS4", "space_group": "I-42m", "property": "point defect", "of": {"defect": "Al vacancy"}, "method": {"name": "r²SCAN supercell at one k-point, searched from several starting structures in PBEsol, corrected for its size, and set against HSE06's band edges", "program": "VASP 6.6.1, with our DFT code for the band edges and the permittivity, and pydefect 0.10.1 for the correction"}, "notes": ["Charges from +3 to −3 were calculated, in a supercell of 48 atoms whose images lie 10.7 Å apart. There, at one mean-value k-point, away from Γ, VASP relaxed 41 defect structures with PBEsol, and then, with r²SCAN, the best at each charge that the defect held. A relaxation stops, often at its first step in the second functional, once it is predicted to gain under 4 meV more in the first or 8 meV in the second, and that gain is counted. One that runs out of steps may have up to 50 meV left. The size correction (after Kumagai and Oba) uses a static permittivity of 8.3 to 8.6 by axis.", "The remaining notes are on the crystal's structure and ground state.", "r²SCAN puts Cu's and Ag's filled d levels too high, so such a compound's gap is typically 0.6 to 1.1 eV too narrow, and can close."], "caution": "Some of these results are doubtful; see the notes after them.", "structure": {"cell": {"a": 5.818, "c": 10.997}, "sites": [["Ag", "2a", 0, 0, 0], ["Cd", "4d", 0, 0.5, 0.25], ["Al", "2b", 0, 0, 0.5], ["S", "8i", 0.2271, 0.2271, 0.3843]], "relaxed_in": "r²SCAN", "starting_structure": "a calculated one, made by putting other elements into a structure from the Materials Project or the Crystallography Open Database and relaxing it with the learned potential PET-OMat"}, "values": {"host_band_gap_eV": 2.47, "stable_charges": [3, 2, 1, 0, -1, -2, -3], "further_charges_may_be_stable": true, "transition_levels": [{"charges": "+3/+2", "above_valence_band_eV": 0.29, "below_conduction_band_eV": 2.18}, {"charges": "+2/+1", "above_valence_band_eV": 0.51, "below_conduction_band_eV": 1.96}, {"charges": "+1/0", "above_valence_band_eV": 0.81, "below_conduction_band_eV": 1.66}, {"charges": "0/-1", "above_valence_band_eV": 1.22, "below_conduction_band_eV": 1.25}, {"charges": "-1/-2", "above_valence_band_eV": 1.92, "below_conduction_band_eV": 0.55}, {"charges": "-2/-3", "above_valence_band_eV": 1.96, "below_conduction_band_eV": 0.51}], "formation_energy_with_fermi_level_at_valence_band_top_eV": {"+3": 0.97, "+2": 1.26, "+1": 1.77, "0": 2.58, "-1": 3.8, "-2": 5.72, "-3": 7.67}, "formation_energy_with_fermi_level_in_mid_gap_eV": 2.56, "growth_for_these_energies": {"favours_the_defect": "most", "chemical_potentials_from_elements_at_0_K_eV": {"Al": -3.41}, "in_equilibrium_with": ["solid AgAlS₂ from the Materials Project", "solid AgS₂ (structure by analogy)"]}, "opposite_growth": {"chemical_potentials_from_elements_at_0_K_eV": {"Al": -2.07}, "in_equilibrium_with": ["elemental Ag", "solid CdS from the Materials Project", "solid AgAlS₂ from the Materials Project", "solid CdAl₂S₄ from the Materials Project"], "adds_to_formation_energy_eV": 1.34}, "unpaired_electrons": {"+3": 0, "+2": 1, "+1": 0, "0": 1, "-1": 0, "-2": 1, "-3": 0}, "capture_of_a_carrier": {"charge_before": 0, "captures": "electron", "zero_phonon_line_eV": 1.25, "relaxation_energy_eV": 0.21, "mean_phonon_energy_meV": 26, "huang_rhys_factor": 8.1, "classical_barrier_to_nonradiative_capture_eV": 1.26, "emission_peak_if_radiative_eV": 1.04, "emission_width_at_300_K_eV": 0.26}}, "ground_state": {"method": "r²SCAN", "program": "our DFT code", "energy_above_hull_meV_per_atom": 0, "magnetic_order": "none"}, "notes_on_the_results": {"notes": ["Aligned by the mean electrostatic potential, HSE06's valence-band top lies 0.52 eV below r²SCAN's, and its conduction-band bottom 0.17 eV above r²SCAN's, whose gap is 1.79 eV with the supercell's settings. Unless it is said below, a deep level stays put while those edges move, so its depth changes by that edge's shift.", "At a charge of −3, its 4 nearest S (at first 2.26 Å away) move about 0.05 Å inwards. At a charge of −2, with one unpaired electron and 45% of the atoms' spin on three S, its 4 nearest S (at first 2.26 Å away) move about 0.05 Å inwards. At a charge of −1, its 4 nearest S (at first 2.26 Å away) move by up to 0.5 Å inwards, and two S have formed a bond of 2.09 Å. At a charge of 0, with one unpaired electron and 79% of the atoms' spin on two S and two Ag, its 4 nearest S (at first 2.26 Å away) move by 0.1 to 0.5 Å inwards, and two S have formed a bond of 2.09 Å. At a charge of +1, one S atom nearby moves 2.0 Å, into the empty site, and then has 2 S at 2.09 Å.", "At a charge of 0 the defect can capture an electron from the conduction-band bottom, which frees 1.25 eV. The atoms then move, by 2.6 amu^½ Å in mass-weighted distance, and give 0.21 eV to phonons, so the emission peaks at 1.04 eV. Of that relaxation, 0.12 eV is the correction for the cell's size, mostly for the ions' polarisation beyond it. The motion and its forces are only those within the cell. By the forces that set off that motion, the phonons' mean energy is 26 meV, and so the Huang–Rhys factor is 8.1. That makes the band 0.18 eV wide at half its height in the cold, and 0.26 eV at 300 K. The two states' parabolas cross 1.3 eV up, which is the classical barrier to capture without light. Any error in HSE06's gap passes into these energies. Stiff modes rule the phonons' mean energy, so the Huang–Rhys factor is a lower bound. In our tests in GaN, this method's emission peaks were 0.15 to 0.9 eV too low.", "At a charge of −1 or above, the vacancy's holes can bond the anions around it in many ways. So further starting structures brought those anions together, or moved one towards the empty site. The most promising new structures, if any, were also relaxed in r²SCAN, and count where it finds them clearly lower. A still lower one isn't ruled out. That near the valence-band top, and at so high a charge, (+3/+2) may not lie in the gap at all, given the error of the correction for the cell's size.", "With the Fermi level at the conduction-band bottom, Cd on Al's site and a distant vacancy of Cd together cost 1.5 eV less, so there this vacancy may turn into such a pair.", "The size correction reaches 2.5 eV, so the energy at a charge of −3 is less sure. The level (+3/+2) lies inside r²SCAN's own valence band, and would leave the gap if it moved with that edge to HSE06's. The level (+2/+1) lies inside r²SCAN's own valence band, and would leave the gap if it moved with that edge to HSE06's. The charges +2 and −2 are stable by 0.11 eV at most, which is within this method's error, so they may not all be stable. Its structure at a charge of +3 and +2 isn't described here, and may differ by bonds that are broken or made. Only the nearest neighbours are listed, so longer bonds may be left out. HSE06 often makes so wide a gap too narrow, by a few tenths of an eV or, in the widest, by over 2 eV, so levels may lie further from one edge or both than is given, and one just inside the true gap may be missed. The edges' error also passes into the formation energies of charged states, and of those with a shallow or localised carrier."], "on_the_method": {"known_error": "This sort of defect wasn't checked systematically, but donors' levels deeper than 0.1 eV were 0.4 eV from measured ones on average, and anion vacancies' 0.6 eV; formation energies were 0.5 eV off for Schottky and Frenkel pairs, nearly all in halides, and a like calculation of neutral oxygen vacancies was 0.8 eV off."}}, "run_times": {"this_property": ["Our DFT code, r²SCAN single point (8 atoms, 75 k-points): 7 s on 4 vCPUs (AMD EPYC).", "Our DFT code, HSE06 single point with band energies (8 atoms, 75 k-points, bands at 2 k-points): 58 s on 16 vCPUs (AMD EPYC).", "Our DFT code, r²SCAN single point with band energies (8 atoms, 5×5×5 k-mesh, bands at 4 k-points): 8 s on 4 vCPUs (AMD EPYC).", "Our DFT code, r²SCAN DFPT Γ-point phonons, permittivity and Born charges with their ground state (8 atoms, 75 k-points, further k-points of its own for the field's response): 75 s on 4 vCPUs (Intel Xeon 6975P-C).", "pydefect, finite-size charge corrections, 57 runs: 2 to 3 s each on 4 vCPUs (AMD EPYC), summing to 2.0 min.", "Its runs, timed or not, include those on the perfect crystal, and any on an element, but not those behind its hull of competing phases."]}}